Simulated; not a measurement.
{"formula": "Rb2Po", "space_group": "Fm-3m", "property": "orbital make-up of the electronic states", "method": {"name": "r²SCAN+rVV10, with Löwdin's projections of the states", "program": "our DFT code", "known_error": "In our tests on 61 crystals, our DFT code and VASP agreed within 0.05 eV on a centre and 1 point on a share nine times in ten, but another choice of orbitals often changes a share by 10 to 60% of itself, and typically moves a centre by 0.1 eV, or by 0.3 for an early metal's d and 0.7 for a metal's p."}, "notes": ["Our DFT code projects the states on free atoms' orbitals, made orthogonal by Löwdin's method, and our own script averages over energy, so counts and shares are approximate.", "A shell's centre is the mean energy of the middle 80% of its filled states, over all its element's atoms, and its marks are the means around their 10% and 90% points. Its count includes its share of the bonds, so a formally empty shell has one too.", "Energies are from the valence-band top, and states are counted down to −17 eV. A shell may have gaps between its marks, so its centre is a mean and needn't be a level. Weight in a distant band can pull a mark far out, and the centre too.", "The shares of the highest filled and the lowest empty state are means over any states that are degenerate with them. Those within 0.3 eV can differ, since a flatter band nearby can outweigh that state.", "These states are calculated without spin–orbit coupling, which would split Po 6p and Rb 4p.", "The remaining notes are on the crystal's structure and ground state.", "Nearly all the compounds of Po from which the hull is built are copies of like elements' compounds, so a missing competing phase is likelier than usual.", "Without spin–orbit coupling, the gap in r²SCAN+rVV10 of a compound of Pb, Bi or Po can be far wider than the real one, as it is in PbTe and Bi₂Te₃.", "With spin–orbit coupling a gap in r²SCAN+rVV10 is usually too narrow, so it needn't be nearer the real one than the gap without."], "caution": "Some of these results are doubtful; see the notes after them.", "values": {"filled_shells": {"Rb 4p": {"electrons_per_atom": 6.0, "centre_eV": -11.03, "lower_mark_eV": -11.3, "upper_mark_eV": -10.8}, "Po 6p": {"electrons_per_atom": 5.3, "centre_eV": -0.23, "lower_mark_eV": -0.6, "upper_mark_eV": 0.0}}, "shares_within_0.3_eV_of_the_valence_band_top_percent": {"Po 6p": 94, "the rest": 6}, "shares_within_0.3_eV_of_the_conduction_band_bottom_percent": {"Po 6p": 5, "the rest": 95}, "shares_of_the_highest_filled_state_percent": {"Po 6p": 97, "the rest": 3}, "shares_of_the_lowest_empty_state_percent": {"the rest": 100}}, "structure": {"cell": {"a": 8.652}, "sites": [["Rb", "8c", 0.25, 0.25, 0.25], ["Po", "4a", 0, 0, 0]], "relaxed_in": "r²SCAN+rVV10", "starting_structure": "a guess, made by putting other elements into another crystal's structure, with its cell estimated from like compounds, by learned potentials and a fit to DFT's volumes"}, "ground_state": {"method": "r²SCAN+rVV10", "program": "our DFT code", "energy_above_hull_meV_per_atom": 9, "magnetic_order": "none"}, "notes_on_the_results": {"notes": ["The highest energy at which Rb 4p holds most of the states is −10.88 eV, and the next band begins 0.10 eV above that.", "The rest of the states lies in shells that aren't named, such as most elements' outer s, or in no orbital, as between the atoms. At the conduction-band bottom it is so large that the named shells are a poor description. Most metals' empty p shells aren't projected on, so their neighbours' counts and shares take in part of that weight.", "The remaining notes are on the crystal's structure and ground state.", "The crystal lies 9 meV per atom above another structure of this formula, one built by analogy with a form of Rb₂Te, in space group Pnma."]}, "run_times": {"this_property": ["Our DFT code, r²SCAN+rVV10 single point with density of states (3 atoms, 5×5×5 k-mesh, 11×11×11 k-mesh for the density of states): 9 s on 4 vCPUs (Intel Xeon)."]}}